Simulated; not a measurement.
{"formula": "YTi2CoIr", "space_group": "I4mm", "property": "optical response and colour of a metal", "method": {"name": "r²SCAN", "program": "dft", "known_error": "In our tests on 21 metals, its reflectance near 633 nm missed the measured one by 4 percentage points in the median, but by 19 to 28 in copper, TiN and AuAl₂, and in an earlier test by 38 in VN."}, "notes": ["The spectrum is that of independent particles, without local fields or spin–orbit coupling. The free electrons' damping isn't calculated, but taken as 0.1 eV. The transitions between bands are smeared by 0.1 eV, and their lifetimes, which would smooth peaks and dips, are left out.", "A reflectance is a flat surface's at normal incidence, and the colour is that of its mirror reflection in daylight. They and ε are means over polarisations. The film is free-standing and has that mean ε, and the sunlight is AM1.5G. The sphere is far smaller than the wavelength, and a value for a range is a mean over photon energy. The dip is the lowest clear local minimum from 390 to 750 nm, and its place is only rough.", "The lowest plasmon is taken as the first energy at which ε₁ rises through zero with an ε₂ under 2, or under 5 if that zero is sharp. The strongest peak of energy loss can lie far higher. Over 8 eV ε₁ often grazes zero, so the plasmon can be many eV wide, and another zero could have counted. Its energy hasn't been tested against measurement.", "The remaining notes are on the crystal's structure and ground state.", "r²SCAN puts the magnetic metals Cr, Fe and Co too low in energy beside many of their compounds, so one that has been made can seem unstable, most of all where that element is among its competing phases."], "structure": {"cell": {"a": 4.188, "c": 10.197}, "sites": [["Y", "2a", 0, 0, 0], ["Ti", "4b", 0, 0.5, 0.2494], ["Co", "2a", 0, 0, 0.6286], ["Ir", "2a", 0, 0, 0.3952]], "relaxed_in": "r²SCAN", "starting_structure": "a calculated one from the Open Quantum Materials Database"}, "values": {"unscreened_plasma_energy_of_free_electrons_eV": 3.15, "least_unscreened_plasma_energy_over_polarisations_eV": 3.06, "polarisation_of_plasmon_and_onset": "none, as they are those of the mean ε", "lowest_plasmon_eV": 12.93, "interband_onset_eV": null, "reflectance_percent": {"450 nm": 50, "550 nm": 48, "633 nm": 50, "650 nm": 50}, "permittivity_at_633_nm": {"ε1": 3.7, "ε2": 19}, "dip_in_reflectance": {"wavelength_nm": 410, "reflectance_percent": 47}, "interband_ε2": {"0.5 eV": 57, "0.75 eV": 34, "1 eV": 30, "1.25 eV": 28, "1.5 eV": 21, "2 eV": 18, "3 eV": 16, "5 eV": 12}, "colour_CIELAB": {"L*": 75, "a*": 1, "b*": -1, "C*": 1}, "sunlight_absorbed_by_an_opaque_piece_percent": 46, "daylight_through_a_10_nm_film_percent": 25, "width_of_hyperbolic_range_eV": 0.0, "absorption_of_a_small_sphere_in_water_um2_per_um3": {"400 to 700 nm": 12, "700 to 1350 nm": 5.4}, "mean_interband_ε2_from_800_to_2500_nm": 32}, "ground_state": {"method": "r²SCAN", "program": "dft", "energy_above_hull_meV_per_atom": 94, "magnetic_order": "none"}, "notes_on_the_results": {"notes": ["The free electrons' plasma energy is 3.15 eV (3.1 across c and 3.3 along c). The mean ε₁ first rises through zero at 0.84 eV, but with an ε₂ of 32 that is too damped to count as a plasmon. The lowest zero that is sharp, or has little loss, is the plasmon at 12.93 eV.", "Up to 8 eV, the mean ε₂ of the transitions between bands has a local peak of 21 at 2.5 eV. It is already over 1 at 0.3 eV, the lowest energy that is looked at, so no onset is given. A clear window, in which it stays under 1 just above the plasmon, is looked for only where the plasmon lies under 5 eV.", "At 633 nm, by axis, ε is 8.2 + 15i across c and −5.2 + 27i along c. Depending on the polarisation, it reflects 44% across c and 62% along c, a contrast of 18 points.", "The absorption of a small sphere of it in water has no strong, clear peak between 0.5 and 5 eV, but rises to 43 μm² per μm³ by 5 eV. The sphere's plasmon needs ε₁ near −3.5 and a small ε₂.", "From 1.83 eV to 2.35 eV, ε₁ is negative for one polarisation and positive for another, and that is the widest of several such stretches. But to count as hyperbolic it has to be larger in size than ε₂ in both, and no such range is 0.05 eV wide. Within that stretch it comes nearest at 2.12 eV, where ε is 10 + 15i across c and −6.6 + 18i along c."]}, "run_times": {"this_property": ["r²SCAN single point with independent-particle optics (5 atoms, 864 k-points, 87 bands, k·p interpolation between the k-points): 78 s on 4 vCPUs (AMD EPYC)."]}}